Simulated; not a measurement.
{"formula": "Ta2GaC", "space_group": "R-3m", "property": "relaxed structure and formation energy", "method": {"name": "r²SCAN", "program": "dft", "known_error": "On alloys and other crystals with few anions or none in our tests, it missed measured formation enthalpies by 0.05 eV per atom and volumes by 1.5% on average. Its competing phases and elements may have used any of our builds. Put on one zero, their energies agreed within 0.13 meV per atom in nine of ten, but about one magnetic run in fifty ended in another state."}, "notes": ["A learned potential took the relaxation's first steps, and DFT finished it. No distortion of lower symmetry was looked for, except any that an order of spins or orbitals brings, so the crystal may be unstable against one.", "The values with spin–orbit coupling rest on a further run, with no atom moved. All the others leave it out.", "The hull is built from a list of measured and predicted phases of these elements, in the same method. Most of those were relaxed by a learned potential and then loosely by DFT, which in a few left the potential's cell as it was.", "In our tests the cohesive energies of 22 transition metals missed by 0.4 eV per atom on average, and a compound carries its elements' errors in proportion.", "The states at the Fermi level are averaged over about 0.1 eV.", "The formation energy is relative to bcc Ta, α-Ga and graphite."], "values": {"formation_energy_eV_per_atom": -0.469, "energy_above_hull_meV_per_atom": 108, "cohesive_energy_eV_per_atom": 7.06, "band_gap_eV": 0.0, "states_at_fermi_level_per_eV_per_atom": 0.45, "unenhanced_sommerfeld_coefficient_mJ_per_K2_per_mol_of_atoms": 1.05, "density_g_per_cm3": 12.82, "volume_Å3_per_atom": 14.37, "magnetic_order": "none", "formation_energy_with_spin_orbit_eV_per_atom": -0.471, "band_gap_with_spin_orbit_eV": 0.0, "states_at_fermi_level_with_spin_orbit_per_eV_per_atom": 0.47, "dimensions_of_bonding": 3, "is_polar": false, "nearest_neighbours_Å": {"Ta–C": 2.17, "Ta–Ga": 2.85}, "neighbours": {"Ta": "3 C at 2.17 Å, 3 Ga at 2.85 Å and 9 Ta (3 at 3.01 and 6 at 3.12 Å)", "Ga": "6 Ta at 2.85 Å and 6 Ga at 3.12 Å [cuboctahedron]", "C": "6 Ta at 2.17 Å [CTa₆ octahedron]"}, "lowest_mixture_of_other_formulas": [{"formula": "Ta3GaC2", "space_group": "P6_3/mmc", "share_of_atoms": 0.659, "formation_energy_eV_per_atom": -0.64, "structure_is_by_analogy": true}, {"formula": "Ta5Ga3C", "space_group": "P6_3/mcm", "share_of_atoms": 0.273, "formation_energy_eV_per_atom": -0.471, "structure_is_from": "our own calculations"}, {"formula": "Ta5Ga13", "space_group": "Cmmm", "share_of_atoms": 0.068, "formation_energy_eV_per_atom": -0.232, "structure_is_by_analogy": true}], "energy_above_that_mixture_meV_per_atom": 97}, "measured": ["Measured on Ta2GaC (P63/mmc): density 13.05 g/cm³ (theoretical density from lattice parameters)."], "structure": {"cell": {"a": 3.121, "c": 20.436}, "sites": [["Ta", "6c", 0, 0, 0.2255], ["Ga", "3a", 0, 0, 0], ["C", "3b", 0, 0, 0.5]], "relaxed_in": "r²SCAN", "before_relaxation": {"source": "a calculated one from the Alexandria database", "space_group": "C2/m", "cell": {"a": 5.428, "b": 3.144, "c": 7.096, "beta": 104.02}, "sites": [["Ta", "4i", 0.2201, 0, 0.675], ["Ga", "2a", 0, 0, 0], ["C", "2d", 0, 0.5, 0.5]]}}, "notes_on_the_results": {"notes": ["The crystal's relaxation began in space group C2/m with 4 atoms in the primitive cell, and ended within 0.03 Å of the higher symmetry of space group R-3m.", "Through its 3 C, Ta shares edges with 3 Ta, and corners with 9 Ta (Ta–C–Ta 92 to 180°). That count leaves out Ga.", "The crystal lies 108 meV per atom above another structure of this formula, one from the Materials Project in space group P6_3/mmc. That structure has a formation energy of −0.577 eV per atom and 14.1 Å³ per atom, and is listed with 8 atoms in its primitive cell. On its own mesh of k-points, that structure's gap is zero in r²SCAN. The Materials Project or the COD lists a sample in that space group.", "No lower state came from starting with parallel spins."]}, "run_times": {"relaxation_and_ground_state": ["The learned potential PET-MAD, first guess at the structure, which DFT may not use (4 atoms): 15 s on 4 vCPUs (AMD EPYC).", "r²SCAN single point, 4 runs (4 atoms): from 6 s (605 k-points, light settings) to 10 s (605 k-points, spin-polarised, light settings) on 4 vCPUs (AMD EPYC), summing to 34 s.", "r²SCAN relaxation, 2 runs (4 atoms): 14 s (720 k-points, 7 steps) and 27 s (3,872 k-points, 6 steps) on 16 vCPUs (AMD EPYC).", "r²SCAN single point with band energies (4 atoms, 845 k-points, bands at 1,079 k-points): 9 s on 16 vCPUs (AMD EPYC).", "r²SCAN single point with density of states (4 atoms, 2,304 k-points): 10 s on 16 vCPUs (AMD EPYC).", "r²SCAN+SOC single point with density of states (4 atoms, 2,304 k-points): 23 s on 16 vCPUs (AMD EPYC).", "Together these used 25 vCPU-minutes."]}}